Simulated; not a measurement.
{"formula": "Ca8NiIn2", "space_group": "C2/m", "property": "relaxed structure and formation energy", "method": {"name": "r²SCAN", "program": "dft", "known_error": "On magnetic metals in our tests, it missed measured formation enthalpies by 0.08 eV per atom and volumes by 2% on average. Its competing phases and elements may have used any of our builds. Put on one zero, their energies agreed within 0.13 meV per atom in nine of ten, but about one magnetic run in fifty ended in another state."}, "notes": ["A learned potential took the relaxation's first steps, and DFT finished it. No distortion of lower symmetry was looked for, except any that an order of spins or orbitals brings, so the crystal may be unstable against one.", "The hull is built from a list of measured and predicted phases of these elements, in the same method. Most of those were relaxed by a learned potential and then loosely by DFT, which in a few left the potential's cell as it was.", "In our tests the cohesive energies of 22 transition metals missed by 0.4 eV per atom on average, and a compound carries its elements' errors in proportion.", "The states at the Fermi level are averaged over about 0.1 eV.", "A label such as Ca1 counts that element's sites, in the structure's order.", "The formation energy is relative to fcc Ca, ferromagnetic fcc Ni and tetragonal In.", "Our list of phases has no other structure of this formula, so none was compared.", "r²SCAN can give a metal moments that are too large, or that the real one lacks, and can choose the wrong order."], "values": {"formation_energy_eV_per_atom": -0.244, "energy_above_hull_meV_per_atom": 61, "cohesive_energy_eV_per_atom": 2.62, "band_gap_eV": 0.0, "states_at_fermi_level_per_eV_per_atom": 0.65, "unenhanced_sommerfeld_coefficient_mJ_per_K2_per_mol_of_atoms": 1.52, "density_g_per_cm3": 2.92, "volume_Å3_per_atom": 31.49, "magnetic_order": "antiferromagnetic", "kind_of_order_is_decided_in_this_method": true, "net_moment_μB_per_formula_unit": 0.0, "dimensions_of_bonding": 3, "is_polar": false, "nearest_neighbours_Å": {"Ca–Ni": 2.93, "Ca–In": 3.21}, "neighbours": {"Ca1": "1 Ni at 2.94 Å, 2 In at 3.46 Å and 6 Ca at 3.49 to 3.73 Å", "Ca2": "1 Ni at 2.93 Å, 3 In (1 at 3.33 and 2 at 3.41 Å) and 6 Ca at 3.57 to 3.64 Å", "Ca3": "3 In (1 at 3.23 and 2 at 3.46 Å) and 10 Ca at 3.58 to 4.05 Å", "Ca4": "2 Ni at 3.21 Å, 1 In at 3.21 Å and 8 Ca (5 at 3.37 to 3.57 and 3 at 4.01 to 4.05 Å)", "Ni": "8 Ca (2 at 2.93, 2 at 2.94 and 4 at 3.21 Å) [cube]", "In": "9 Ca at 3.21 to 3.46 Å"}, "lowest_mixture_of_other_formulas": [{"formula": "Ca8In3", "space_group": "P-1", "share_of_atoms": 0.667, "formation_energy_eV_per_atom": -0.423, "structure_is_from": "the Materials Project"}, {"formula": "Ca3Ni2", "space_group": "C2/m", "share_of_atoms": 0.227, "formation_energy_eV_per_atom": -0.102, "structure_is_from": "our own calculations"}, {"formula": "Ca", "share_of_atoms": 0.106}], "energy_above_that_mixture_meV_per_atom": 61}, "structure": {"cell": {"a": 18.549, "b": 5.478, "c": 7.246, "beta": 109.76}, "sites": [["Ca", "4i", 0.0954, 0, 0.4171], ["Ca", "4i", 0.1499, 0, 0.9487], ["Ca", "4i", 0.2941, 0, 0.715], ["Ca", "4i", 0.4801, 0, 0.2101], ["Ni", "2a", 0, 0, 0], ["In", "4i", 0.3216, 0, 0.2985]], "relaxed_in": "r²SCAN", "before_relaxation": {"source": "a calculated one from the Alexandria database", "space_group": "C2/m", "cell": {"a": 18.602, "b": 5.512, "c": 7.225, "beta": 109.01}, "sites": [["Ca", "4i", 0.0951, 0, 0.4193], ["Ca", "4i", 0.1482, 0, 0.9485], ["Ca", "4i", 0.2941, 0, 0.7157], ["Ca", "4i", 0.4802, 0, 0.2128], ["Ni", "2a", 0, 0, 0], ["In", "4i", 0.3194, 0, 0.2929]]}}, "run_times": {"relaxation_and_ground_state": ["The learned potential PET-OMat, first guess at the structure, which DFT may not use (11 atoms): 7 s on 4 vCPUs (Intel Xeon).", "r²SCAN single point, 2 runs (11 atoms): 31 s (120 k-points, light settings) and 53 s (36 k-points, spin-polarised) on 4 vCPUs (Intel Xeon).", "r²SCAN single point, 12 runs (spin-polarised): from 14 s (22 atoms, 60 k-points, light settings) to 2.3 min (22 atoms, 168 k-points) on 16 vCPUs, summing to 7.9 min.", "r²SCAN relaxation (11 atoms, 128 k-points, spin-polarised, 5 steps): 43 s on 16 vCPUs (AMD EPYC).", "r²SCAN single point with band energies (22 atoms, 168 k-points, bands at 217 k-points, spin-polarised): 2.4 min on 16 vCPUs (Intel Xeon).", "Together these used 3.1 vCPU-hours."]}}